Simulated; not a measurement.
{"formula": "FeGa3", "space_group": "P4_2/mnm", "property": "relaxed structure and ground state", "method": {"name": "r²SCAN", "program": "ABINIT 10.8.3", "in_general": "The crystal is relaxed with density functional theory in ABINIT, a plane-wave PAW code, using r²SCAN, a meta-GGA functional, with spin. DFT starts from a learned potential's guess (PET-MAD or PET-OMat) where that lies near the starting structure, and from the starting structure too where the guess goes far. A few collinear magnetic orders are tried wherever a moment survives, and the relaxation keeps the starting symmetry unless such an order lowers it. All this is at 0 K, for perfectly ordered crystals, without zero-point energy, spin–orbit coupling, a Hubbard U or long-range dispersion forces. ABINIT's PAW files are the JTH set, which was made with PBE.", "caveats": ["r²SCAN puts the magnetic metals Cr, Fe and Co too low in energy beside many of their compounds, so one that has been made can seem unstable, most of all where that element is among its competing phases. In our tests, the formation energies of CoSb, Co₂P, Zr₂Co, HfCo₂, FeGe, FeSi and Cr₃Si lay about 0.1 to 0.2 eV per atom above measured ones, but those of Pt's alloys with Cr or Fe (CrPt₃, FePt, FePt₃ and Fe₃Pt) lay about as far below."]}, "notes": ["r²SCAN puts the magnetic metals Cr, Fe and Co too low in energy beside many of their compounds, so one that has been made can seem unstable, most of all where that element is among its competing phases. In our tests, the formation energies of CoSb, Co₂P, Zr₂Co, HfCo₂, FeGe, FeSi and Cr₃Si lay about 0.1 to 0.2 eV per atom above measured ones, but those of Pt's alloys with Cr or Fe (CrPt₃, FePt, FePt₃ and Fe₃Pt) lay about as far below."], "structure": {"cell": {"a": 6.185, "c": 6.495}, "sites": [["Fe", "4f", 0.157, 0.157, 0], ["Ga", "4c", 0, 0.5, 0], ["Ga", "8j", 0.3448, 0.3448, 0.2636]], "relaxed_in": "r²SCAN", "starting_structure": "a measured one from the Crystallography Open Database", "before_relaxation": {"space_group": "P4_2/mnm", "cell": {"a": 6.263, "c": 6.555}, "sites": [["Fe", "4f", 0.1563, 0.1563, 0], ["Ga", "4c", 0, 0.5, 0], ["Ga", "8j", 0.3444, 0.3444, 0.262]]}}, "values": {"volume_Å3_per_atom": 15.53, "density_g_per_cm3": 7.09, "formation_energy_eV_per_atom": -0.104, "band_gap_eV": 0.61, "least_direct_gap_eV": 0.88, "magnetic_order": "none"}, "measured": ["Measured at an unlisted temperature: a = 6.263 Å and c = 6.555 Å (Häussermann et al., Journal of Solid State Chemistry 165, 94, 2002; COD 1534868). The relaxed volume is 3.4% smaller. In the measured cell, the relaxed fractional coordinates put every atom within 0.02 Å of its measured place."], "notes_on_the_results": {"notes": ["Relaxed FeGa₃: space group P4_2/mnm, 16 atoms in the primitive cell, 15.53 Å³ per atom, 7.09 g/cm³", "Neighbours: Fe has 8 Ga (2 at 2.33, 2 at 2.37 and 4 at 2.47 Å) and 1 Fe at 2.75 Å. Ga1 has 2 Fe at 2.33 Å (180° apart) and 8 Ga (4 at 2.80 and 4 at 2.90 Å). Ga2 has 3 Fe (1 at 2.37 and 2 at 2.47 Å) and 5 Ga (1 at 2.71, 2 at 2.80 and 2 at 2.90 Å).", "Formation energy: −0.104 eV per atom, from ferromagnetic bcc Fe (space group Im-3m) and α-Ga (space group Cmce).", "Magnetism: no moments survive from a start with parallel spins.", "Band gap (r²SCAN): 0.61 eV, indirect, from A to a point near k = (0, 0, 0.4). The least direct gap is 0.88 eV, at a point near k = (0, 0, 0.38). Here k is in the reciprocal axes of the conventional cell."]}, "run_times": {"this_calculation": ["ABINIT, r²SCAN single point, 3 runs (16 atoms): from 7.1 min (3×3×3 k-mesh, spin-polarised, light settings) to 9.3 min (128 k-points) on 16 vCPUs (Intel Xeon), summing to 24 min.", "The learned potential PET-OMat, finite-difference Hessian to precondition DFT's relaxation (16 atoms): 10 s on 4 vCPUs (AMD EPYC).", "ABINIT, r²SCAN relaxation (16 atoms, 36 k-points, 3 steps): 13 min on 16 vCPUs (Intel Xeon).", "ABINIT, r²SCAN single point with band energies (16 atoms, 5×5×5 k-mesh, bands at 75 k-points): 10 min on 16 vCPUs (Intel Xeon).", "Together these used 13 vCPU-hours."]}}